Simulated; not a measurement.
{"formula": "PbTiO3", "space_group": "P4mm", "property": "a dopant's or impurity's charge states, levels and formation energy", "of": {"defect": "Si on Pb's site"}, "series": ["Guests on Pb's site in PbTiO3 (P4mm)", "Si on Pb's site in different crystals"], "results": {"r²SCAN": {"method": {"name": "r²SCAN supercell at one k-point, searched from several starting structures in PBEsol, corrected for its size, and set against HSE06's band edges, with the energies of the states that are stable or nearly so from a larger supercell of 115 atoms", "program": "VASP 6.6.1 for the supercells and the alignment of the band edges, and our DFT code for the host's permittivities, gap in HSE06 and competing phases, with our own scripts for the search, the relaxations and the size correction", "known_error": "As it's run here, against 16 measured levels of s and p elements on a site (12 in Si or Ge), this method was 0.09 eV off on average, or 7% of the gap (34% at worst), where guessing mid-gap is 31% off. That passed our mark. It gave no value for 2 more. The tests of the method as it's run here weren't blind: the calculation, and our rules for which values count, were refined after results on those cases had been seen, though nothing was fitted to them. Formation energies were checked only for 8 interstitial 3d metals in Si, and were 0.43 eV (16%) from measured ones on average, and mostly too low.", "formation_energies": "They are VASP's, all lowered by 0.16 eV, which is our DFT code's difference from it on single points at a charge of +2, each with its own elements. That is because VASP's PAW files here are lighter. At a charge of 0 the shifted energy still lies about 0.13 eV below our DFT code's."}, "values": {"host_band_gap_in_HSE06_eV": 3.06, "stable_charges": [2, 1, 0], "transition_levels": [{"charges": "+2/+1", "above_valence_band_eV": 2.25, "below_conduction_band_eV": 0.81}, {"charges": "+1/0", "above_valence_band_eV": 2.74, "below_conduction_band_eV": 0.32}], "formation_energy_with_fermi_level_at_valence_band_top_eV": {"+2": -0.65, "+1": 1.6, "0": 4.34}, "formation_energy_with_fermi_level_in_mid_gap_eV": 2.41, "growth_for_these_energies": {"favours_the_defect": "most", "chemical_potentials_from_elements_at_0_K_eV": {"Si": -3.77, "Pb": 0.0}, "in_equilibrium_with": ["elemental Pb", "solid PbSiO₃ from the Materials Project", "solid PbTi₃O₇ from the Materials Project"]}, "unpaired_electrons": {"+2": 0, "+1": 1, "0": 0}, "capture_of_a_carrier": {"charge_before": 1, "captures": "hole", "zero_phonon_line_eV": 2.25, "relaxation_energy_eV": 1.63, "mean_phonon_energy_meV": 57, "huang_rhys_factor": 28.7, "classical_barrier_to_nonradiative_capture_eV": 0.06, "emission_peak_if_radiative_eV": null, "emission_width_at_300_K_eV": null}}, "bader_charges": {"method": "Bader's partition of r²SCAN's density in our DFT code, on VASP's structures and spins, in units of e. They are usually much smaller than formal charges.", "by_the_cell's_charge": {"+2": {"guest": 3.2, "atom_that_it_replaces": 1.43, "nearest_neighbours": [{"element": "O", "count": 4, "mean_charge": -1.49, "in_the_perfect_crystal": -1.27}]}, "+1": {"guest": 2.54, "atom_that_it_replaces": 1.43, "nearest_neighbours": [{"element": "O", "count": 4, "mean_charge": -1.46, "in_the_perfect_crystal": -1.27}]}, "0": {"guest": 1.86, "atom_that_it_replaces": 1.43, "nearest_neighbours": [{"element": "O", "count": 4, "mean_charge": -1.41, "in_the_perfect_crystal": -1.27}]}}}, "second_code": {"method": "Our DFT code repeated the stable states in r²SCAN as single points on VASP's structures and spins, with its own PAW files and its own energies of the elements. It then searched each for a lower electronic state, with the spin free and the atoms held. The structures, the band edges, any change in a larger supercell and any hydrogen-like estimate are taken from the first calculation, so those aren't checked.", "levels_above_valence_band": {"(+2/+1)": {"VASP_eV": 2.25, "dft_eV": 2.34, "difference_as_percent_of_the_gap": 2.9}, "(+1/0)": {"VASP_eV": 2.74, "dft_eV": 2.78, "difference_as_percent_of_the_gap": 1.4}}, "formation_energy_from_the_elements_in_mid_gap": {"dft_eV": -1.36, "difference_as_percent": -13.4}, "search_by_charge": {"+2": "It found no state more than 0.05 eV lower.", "+1": "It found no state more than 0.05 eV lower.", "0": "It found no state more than 0.05 eV lower."}}, "g0w0": {"method": "Our DFT code ran G₀W₀ from r²SCAN, without spin–orbit coupling, on the host's own cell, with a k-mesh of 4×4×3, and on the defect's closed shells, with the supercell's 60 sites and one k-point. A closed shell's quasiparticle gives the level with the atoms held, and our own code corrects that for the cell's size, taking its charge as a point. VASP's energy of the relaxation that follows is added where an electron leaves, and subtracted where one arrives. A level that takes several electrons at once is the mean of its steps. These levels weren't converged in the cell's size or checked against measurements, and a d or f level can depend strongly on the functional from which G₀W₀ starts.", "host's_gap_eV": 3.33, "levels": {"(+1/0)": {"r²SCAN's_level_as_percent_of_HSE06's_gap": 90, "G₀W₀'s_level_above_its_valence_band_eV": 3.05, "as_percent_of_its_gap": 92, "steps": [{"from_charge": 0, "to_charge": 1, "G₀W₀'s_level_with_the_atoms_held_eV": 1.63, "r²SCAN's_relaxation_energy_eV": 1.37, "change_in_a_larger_supercell_eV": 0.05}]}}}}, "HSE06": {"method": {"name": "HSE06 supercell at one k-point, with the atoms relaxed from where r²SCAN left them after a search in PBEsol, and corrected for its size, with r²SCAN's changes of energy in a larger supercell of 115 atoms", "program": "Our DFT code, after the semilocal runs in VASP 6.6.1, with our own scripts for the search, the relaxations and the size correction", "known_error": "As it's run here, against 18 measured levels of s and p elements on a site (13 in Si or Ge), this method was 0.08 eV off on average, or 9% of the gap (36% at worst), and mostly too high, where guessing mid-gap is 32% off. That passed our mark. The tests of the method as it's run here weren't blind: the calculation, and our rules for which values count, were refined after results on those cases had been seen, though nothing was fitted to them."}, "values": {"host_band_gap_eV": 3.12, "stable_charges": [2, 1, 0], "transition_levels": [{"charges": "+2/+1", "above_valence_band_eV": 2.56, "below_conduction_band_eV": 0.56}, {"charges": "+1/0", "above_valence_band_eV": 2.86, "below_conduction_band_eV": 0.26}], "capture_of_a_carrier": {"charge_before": 1, "captures": "hole", "zero_phonon_line_eV": 2.56, "relaxation_energy_eV": 1.83, "mean_phonon_energy_meV": 60, "huang_rhys_factor": 30.7, "classical_barrier_to_nonradiative_capture_eV": 0.07, "emission_peak_if_radiative_eV": null, "emission_width_at_300_K_eV": null}}}, "DD-RSH-CAM": {"method": {"name": "DD-RSH-CAM supercell at one k-point, with the atoms relaxed from where r²SCAN left them after a search in PBEsol, and corrected for its size, with r²SCAN's changes of energy in a larger supercell of 115 atoms", "program": "Our DFT code, after the semilocal runs in VASP 6.6.1, with our own scripts for the search, the relaxations and the size correction", "known_error": "As it's run here, against 16 measured levels of s and p elements on a site (13 in Si or Ge), this method was 0.10 eV off on average, or 10% of the gap (42% at worst), and mostly too high, where guessing mid-gap is 31% off. That passed our mark. It gave no value for 2 more. The tests of the method as it's run here weren't blind: the calculation, and our rules for which values count, were refined after results on those cases had been seen, though nothing was fitted to them."}, "values": {"host_band_gap_eV": 3.86, "stable_charges": [2, 1, 0], "transition_levels": [{"charges": "+2/+1", "above_valence_band_eV": 2.91, "below_conduction_band_eV": 0.95}, {"charges": "+1/0", "above_valence_band_eV": 3.24, "below_conduction_band_eV": 0.62}], "capture_of_a_carrier": {"charge_before": 1, "captures": "hole", "zero_phonon_line_eV": 2.91, "relaxation_energy_eV": 1.91, "mean_phonon_energy_meV": 61, "huang_rhys_factor": 31.2, "classical_barrier_to_nonradiative_capture_eV": 0.13, "emission_peak_if_radiative_eV": 1.0, "emission_width_at_300_K_eV": 0.88}}}}, "formation_energy_from_the_elements_in_mid_gap": {"about": "The guest comes from its element at 0 K, and any atom that it replaces returns to its own, so no compound limits their chemical potentials. The Fermi level is in the middle of HSE06's gap, and each method has its own lowest charge there. The elements have r²SCAN's structures and magnetic orders in each method, but for weak moments and moves worth under 0.05 eV, and any change that r²SCAN found in a larger supercell is added in each. Unless it's noted otherwise, the r²SCAN and rev-vdW-DF2 values are VASP's, shifted by our DFT code's difference from it on single points in r²SCAN. The HSE06 value comes from the same code and supercells as its levels, with no dispersion forces. The rev-vdW-DF2 value comes from single points in VASP on r²SCAN's structures and spins, at each charge within 0.5 eV of the lowest in r²SCAN. HSE06's and rev-vdW-DF2's formation energies haven't been checked against measurements.", "r²SCAN": {"program": "VASP, shifted towards our DFT code", "charge": 2, "energy_eV": -1.36}, "HSE06": {"program": "our DFT code", "charge": 2, "energy_eV": -1.92, "by_charge_with_fermi_level_at_valence_band_top_eV": {"+2": -5.04, "+1": -2.48, "0": 0.38}}, "rev-vdW-DF2": {"program": "VASP, shifted towards our DFT code", "charge": 2, "energy_eV": -1.09}, "agreement": {"on_the_sign": "they agree", "spread_eV": 0.83, "spread_as_percent_of_the_mean_size": 57}}, "explaining_quantities": {"about": "These are for the first supercell, and the charges that came out stable, except those whose energy is only an estimate. Each functional relaxes from the last one's structure, and stops once it's predicted to gain under 8 meV more (16 in r²SCAN, after its first step), so distances may be a few hundredths of an Å off its own minimum, or still the last one's. One k-point can split bonds that should be equal, by as much as 6% for a soft centre in a narrow gap, and so a splitting of that size doesn't show a real distortion. A guest's move off its site may be false too. Orbitals are Kohn–Sham ones at the supercell's one k-point, which misses the band edges, and count from that functional's own valence-band top with no correction for the cell's charge, so they aren't transition levels. The nearest atoms needn't all be bonded.", "host_band_edges_on_r²SCAN's_structure_with_the_mean_potentials_aligned": {"r²SCAN": {"valence_band_top_eV": 0.0, "conduction_band_bottom_eV": 2.14}, "HSE06": {"valence_band_top_eV": -0.37, "conduction_band_bottom_eV": 2.69}}, "host_static_permittivity_in_r²SCAN_principal_values": [16.8, 52.2, 52.2], "r²SCAN": {"moments_and_shares": "within VASP's atomic spheres", "nearest_atoms_of_the_replaced_atom_Å": {"O": [2.48, 2.49, 2.49, 2.49, 2.8, 2.8, 2.81, 2.81]}, "by_charge": {"+2": {"nearest_atoms_Å": {"O": [1.68, 1.68, 1.68, 1.68], "Ti": [2.9, 2.9, 2.9, 2.9]}, "guest_off_its_site_Å": 1.5, "largest_move_of_a_host_atom_Å": 0.25, "the_cell's_moment_μB": 0, "highest_filled_orbital": {"eV": -0.56, "percent_on_the_guest": 0}, "lowest_empty_orbital": {"eV": 2.2, "percent_on_the_guest": 0}}, "+1": {"nearest_atoms_Å": {"O": [1.77, 1.77, 1.77, 1.77], "Ti": [2.97, 2.97, 2.97, 2.97]}, "guest_off_its_site_Å": 1.01, "largest_move_of_a_host_atom_Å": 0.23, "the_cell's_moment_μB": 1, "moment_on_the_guest_μB": 0.28, "highest_filled_orbital": {"eV": 1.16, "percent_on_the_guest": 43}, "lowest_empty_orbital": {"eV": 2.16, "percent_on_the_guest": 0}}, "0": {"nearest_atoms_Å": {"O": [1.93, 1.93, 1.93, 1.93], "Ti": [3.05, 3.05, 3.05, 3.05]}, "guest_off_its_site_Å": 0.7, "largest_move_of_a_host_atom_Å": 0.19, "the_cell's_moment_μB": 0, "highest_filled_orbital": {"eV": 1.39, "percent_on_the_guest": 44}, "lowest_empty_orbital": {"eV": 2.15, "percent_on_the_guest": 0}}}}, "HSE06": {"moments_and_shares": "Hirshfeld's and Voronoi's, in our DFT code", "nearest_atoms_of_the_replaced_atom_Å": {"O": [2.46, 2.46, 2.46, 2.46, 2.82, 2.82, 2.82, 2.82]}, "by_charge": {"+2": {"nearest_atoms_Å": {"O": [1.68, 1.68, 1.68, 1.68], "Ti": [2.9, 2.9, 2.91, 2.91]}, "guest_off_its_site_Å": 1.48, "largest_move_of_a_host_atom_Å": 0.25, "the_cell's_moment_μB": 0, "highest_filled_orbital": {"eV": -0.6, "percent_on_the_guest": 0}, "lowest_empty_orbital": {"eV": 3.24, "percent_on_the_guest": 0}}, "+1": {"nearest_atoms_Å": {"O": [1.77, 1.77, 1.77, 1.77], "Ti": [2.97, 2.97, 2.97, 2.97]}, "guest_off_its_site_Å": 0.99, "largest_move_of_a_host_atom_Å": 0.23, "the_cell's_moment_μB": 1, "moment_on_the_guest_μB": 0.59, "highest_filled_orbital": {"eV": 1.29, "percent_on_the_guest": 55}, "lowest_empty_orbital": {"eV": 3.2, "percent_on_the_guest": 0}}, "0": {"nearest_atoms_Å": {"O": [1.93, 1.93, 1.93, 1.93], "Ti": [3.05, 3.05, 3.05, 3.05]}, "guest_off_its_site_Å": 0.67, "largest_move_of_a_host_atom_Å": 0.19, "the_cell's_moment_μB": 0, "highest_filled_orbital": {"eV": 1.5, "percent_on_the_guest": 54}, "lowest_empty_orbital": {"eV": 3.17, "percent_on_the_guest": 0}}}}, "DD-RSH-CAM": {"moments_and_shares": "Hirshfeld's and Voronoi's, in our DFT code", "nearest_atoms_of_the_replaced_atom_Å": {"O": [2.45, 2.45, 2.45, 2.45, 2.83, 2.83, 2.83, 2.83]}, "by_charge": {"+2": {"nearest_atoms_Å": {"O": [1.67, 1.67, 1.67, 1.67], "Ti": [2.89, 2.89, 2.9, 2.9]}, "guest_off_its_site_Å": 1.52, "largest_move_of_a_host_atom_Å": 0.26, "the_cell's_moment_μB": 0, "highest_filled_orbital": {"eV": -0.61, "percent_on_the_guest": 0}, "lowest_empty_orbital": {"eV": 3.98, "percent_on_the_guest": 0}}, "+1": {"nearest_atoms_Å": {"O": [1.76, 1.76, 1.76, 1.76], "Ti": [2.96, 2.96, 2.96, 2.96]}, "guest_off_its_site_Å": 1.01, "largest_move_of_a_host_atom_Å": 0.23, "the_cell's_moment_μB": 1, "moment_on_the_guest_μB": 0.59, "highest_filled_orbital": {"eV": 1.42, "percent_on_the_guest": 57}, "lowest_empty_orbital": {"eV": 3.94, "percent_on_the_guest": 0}}, "0": {"nearest_atoms_Å": {"O": [1.92, 1.92, 1.92, 1.92], "Ti": [3.03, 3.04, 3.04, 3.04]}, "guest_off_its_site_Å": 0.68, "largest_move_of_a_host_atom_Å": 0.19, "the_cell's_moment_μB": 0, "highest_filled_orbital": {"eV": 1.63, "percent_on_the_guest": 56}, "lowest_empty_orbital": {"eV": 3.9, "percent_on_the_guest": 0}}}}}, "structure": {"host": {"relaxed_in": "r²SCAN", "relaxed_by": "our DFT code", "cell": {"a": 3.842, "c": 4.483}, "sites": [["Pb", "1a", 0, 0, 0], ["Ti", "1b", 0.5, 0.5, 0.4515], ["O", "1b", 0.5, 0.5, 0.8398], ["O", "2c", 0.5, 0, 0.3487]], "starting_structure": "a measured one from the Crystallography Open Database"}, "defect_in_r²SCAN": {"supercell_vectors_Å": [[7.685, -3.842, 4.483], [3.842, 7.685, -4.483], [-3.842, 7.685, 4.483]], "the_16_nearest_atoms_from_the_guest_by_charge_Å": {"+2": [["O", 1.68, 0.0, 0.08], ["O", -1.68, 0.0, 0.07], ["O", 0.0, 1.68, 0.06], ["O", 0.0, -1.68, 0.05], ["Ti", -2.01, -2.03, 0.51], ["Ti", 2.03, 2.02, 0.49], ["Ti", 2.04, -2.01, 0.49], ["Ti", -2.02, 2.03, 0.51], ["Pb", 0.03, 0.03, 3.13], ["O", -1.96, 2.0, -2.12], ["O", 2.01, -1.97, -2.1], ["O", 2.01, 1.97, -2.1], ["O", -1.98, -1.98, -2.13], ["O", 1.97, 1.96, 2.25], ["O", 1.97, -1.97, 2.25], ["O", -1.97, -1.97, 2.27]], "+1": [["O", 0.0, 1.7, 0.5], ["O", 1.7, 0.0, 0.51], ["O", -1.7, 0.0, 0.5], ["O", 0.0, -1.7, 0.5], ["Ti", -1.97, -1.98, 1.01], ["Ti", 1.97, 1.98, 1.01], ["Ti", 1.99, -1.97, 1.01], ["Ti", -1.98, 1.98, 1.01], ["O", -2.0, -2.0, -1.66], ["O", -1.99, 2.02, -1.66], ["O", 2.02, -1.99, -1.66], ["O", 2.02, 2.0, -1.66], ["Pb", 0.01, 0.01, 3.54], ["O", 1.92, 1.92, 2.77], ["O", -1.92, 1.94, 2.77], ["O", 1.94, -1.93, 2.76]], "0": [["O", -1.75, 0.0, 0.81], ["O", 1.75, 0.01, 0.82], ["O", 0.01, -1.75, 0.81], ["O", 0.0, 1.76, 0.81], ["Ti", -1.94, -1.94, 1.32], ["Ti", 1.95, -1.93, 1.33], ["Ti", 1.94, 1.95, 1.32], ["Ti", -1.94, 1.95, 1.32], ["O", -2.02, -2.02, -1.36], ["O", -2.01, 2.04, -1.36], ["O", 2.04, -2.02, -1.36], ["O", 2.04, 2.02, -1.37], ["Pb", 0.0, 0.02, 3.81], ["Pb", -3.79, 0.0, -0.74], ["Pb", -0.01, -3.79, -0.74], ["Pb", 3.81, -0.01, -0.74]]}}}, "notes": {"on all the methods": ["Charges from +2 to −2 were calculated, in a supercell of 60 atoms whose images lie 9.7 Å apart. There, at one mean-value k-point, away from Γ, VASP relaxed 56 defect structures with PBEsol, and then, with r²SCAN, the best at each charge that the defect held. A relaxation stops, often at its first step in the second functional, once it is predicted to gain under 4 meV more in the first or 8 meV in the second (16 after its first step), and that gain is counted. One that runs out of steps may have up to 50 meV left. The size correction (after Kumagai and Oba) uses a static permittivity of 17 to 52 by axis. Of the structures in PBEsol, 36 began from random distortions, at charges of +2, +1 and 0, and one of these came to no usable end. Where PBEsol left other forms near the best there, the lowest few were relaxed in r²SCAN too. Last, two in PBEsol began from the best structure of a nearby charge. That stage found no clearly lower state that is counted.", "No sure result came of the search for a distortion that traps a hole at a charge of 0, so a lower state at a charge of +1 may have been missed.", "An electron that might trap itself beside it wasn't sought.", "Only the nearest neighbours are listed, so longer bonds may be left out.", "Every value leaves out spin–orbit coupling, which in r²SCAN narrows the host's gap by 0.02 eV (1%).", "The host was relaxed with its symmetry kept. On a coarser k-mesh that both codes took, VASP's gap with the supercell's PAW files differs from our DFT code's in HSE06 by −0.065 eV (−2.1%), and in DD-RSH-CAM by −0.062 eV (−1.7%). The conduction-band bottom is set by our DFT code's gap, so depths below it from VASP's cells would change by as much against VASP's own.", "DD-RSH-CAM's share of exact exchange comes from the electronic permittivity in r²SCAN, and wasn't made self-consistent. Fitted to the screening in the random-phase approximation on r²SCAN's bands, its inverse range is 1.40 Å⁻¹.", "The search can still miss a lower structure. In 91 settled defects of a random sample, twelve further random starting structures at each charge that they held lowered the least energy at some Fermi level by over 0.1 eV in 11, in r²SCAN's first supercell. The median of those falls was 0.4 eV (17% of the gap), and the largest 1.9 eV. Counting unstable charges too, 27 of 424 states fell by over 0.1 eV. This record's values include no such further random structures.", "To scale any error here, 0.1 eV is 3.3% of this crystal's gap in HSE06. The tests and other runs of ours that the methods' notes cite mostly used earlier builds of the programs."], "on r²SCAN": ["Aligned by the mean electrostatic potential, HSE06's valence-band top lies 0.37 eV below r²SCAN's, and its conduction-band bottom 0.55 eV above r²SCAN's, whose gap is 2.14 eV with the supercell's settings. Unless it is said below, a deep level stays put while those edges move, so its depth changes by that edge's shift.", "With r²SCAN, VASP also relaxed the states that are stable or nearly so in a larger supercell, of 115 atoms whose images lie 12.2 Å apart, and corrected them likewise. That changed their energies by −0.09 eV at +2, −0.07 eV at +1 and −0.02 eV at 0. The results include those changes, while the structures and the relaxation that follows a capture are the first cell's. Any other charge takes the change of the nearest one that was repeated. Counting from the valence-band top, the first cell alone gave (+2/+1) at 2.23 eV; (+1/0) at 2.69 eV.", "At a charge of 0, it has 4 O at 1.93 Å, where Pb had 8 O at 2.48 to 2.81 Å (of which 4 O are now 3.17 Å away), and lies 0.7 Å off the site. At a charge of +1, with one unpaired electron and 54% of the atoms' spin on one Si, it has 4 O at 1.77 Å, where Pb had 8 O at 2.48 to 2.81 Å (of which 4 O are now 3.28 Å away), and lies 1.0 Å off the site. At a charge of +2, it has 4 O at 1.68 Å, where Pb had 8 O at 2.48 to 2.81 Å (of which 4 O are now 3.51 Å away), and lies 1.5 Å off the site.", "At a charge of +1 the defect can capture a hole from the valence-band top, which frees 2.25 eV. The atoms then move, by 3.8 amu^½ Å in mass-weighted distance, and give 1.63 eV to phonons, so the emission peaks at 0.62 eV. Of that relaxation, 0.35 eV is the correction for the cell's size, mostly for the ions' polarisation beyond it. The motion and its forces are only those within the cell. By the forces that set off that motion, the phonons' mean energy is 57 meV, and so the Huang–Rhys factor is 29. That makes the band 0.72 eV wide at half its height in the cold, and 0.80 eV at 300 K. The two states' parabolas cross 0.06 eV up, which is the classical barrier to capture without light. Any error in HSE06's gap passes into these energies. Stiff modes rule the phonons' mean energy, so the Huang–Rhys factor is a lower bound. By these energies so much of what the capture frees goes to phonons that it would hardly give light, so its peak and width are only for information. In our tests of an earlier version of this method in GaN, emission peaks were 0.15 to 0.9 eV too low, or 4 to 26% of its gap.", "These further numbers aren't settled. At a charge of +1 the search for a trapped hole found one that is bound by 2.02 eV, but its level reached the gap's other edge, where this method can't follow it. The distortion that traps the hole costs 0.35 eV, so that its light would peak at 0.68 eV.", "O₂ is taken as no richer than at 1000 K and 1 bar, and all else is at 0 K. With the Fermi level less than 0.32 eV above the valence-band top its energy is below zero, so it would form until it had pushed the Fermi level back.", "The level (+1/0) lies inside r²SCAN's own conduction band, and would leave the gap if it moved with that edge to HSE06's. In such a compound of Pb and Ti, HSE06's gap may be too wide as well as too narrow, and the levels' depths err with it. The edges' error also passes into the formation energies of charged states, and of those with a shallow or localised carrier.", "The chemical potentials rest on energies at 0 K in r²SCAN, by our DFT code, of the elements, the host and any competing phases, each relaxed within its symmetry and searched for lower magnetic states in small cells. Those phases were picked from lists of known and predicted crystals by earlier calculations and learned potentials' estimates, so one may have been missed. Unmeasured cells that seem to be only the host with a little of the guest weren't counted."], "on HSE06": ["Our DFT code then relaxed the perfect cell and three of the defect's structures in HSE06, on the same lattice. The perfect cell's atoms moved by up to 0.04 Å, which gained 0.22 eV, and the defect's structures were given the same moves beforehand. The valence-band top and the gap of 3.12 eV are HSE06's by our DFT code for the crystal's own cell, whose atoms were relaxed likewise, but on a k-mesh and with its symmetry kept. That widened the gap by 0.06 eV.", "At each structure's end our DFT code searched for a lower electronic state, with the net spin free. The atoms were held in that search, so it can miss a state that is lower only once they have moved. For the states that count it found none more than 0.03 eV lower.", "With r²SCAN, VASP also relaxed the states that are stable or nearly so in a larger supercell, of 115 atoms whose images lie 12.2 Å apart, and corrected them likewise. That changed their energies by −0.09 eV at +2, −0.07 eV at +1 and −0.02 eV at 0. HSE06 wasn't run in that cell, and its energies at those charges are given the same changes. Any other charge takes the change of the nearest one that was repeated.", "As the Fermi level rises through the gap, the defect's charge goes from +2 to +1, then 0. (+2/+1) lies 2.56 eV above the valence-band top and 0.56 eV below the conduction-band bottom. (+1/0) lies 2.86 eV above the valence-band top and 0.26 eV below the conduction-band bottom. No negative state was found to be stable in the gap.", "Counting from the valence-band top, the study from r²SCAN's energies, in HSE06's gap of 3.06 eV on r²SCAN's structure, has (+2/+1) at 2.25 eV; (+1/0) at 2.74 eV.", "At a charge of 0, it has 4 O at 1.93 Å, where Pb had 8 O at 2.45 to 2.83 Å (of which 4 O are now 3.17 to 3.20 Å away), and lies 0.7 Å off the site. At a charge of +1, with one unpaired electron and 59% of the atoms' spin on one Si, it has 4 O at 1.77 Å, where Pb had 8 O at 2.45 to 2.83 Å (of which 4 O are now 3.31 Å away), and lies 1.0 Å off the site. At a charge of +2, it has 4 O at 1.68 Å, where Pb had 8 O at 2.45 to 2.83 Å (of which 4 O are now 3.54 Å away), and lies 1.5 Å off the site.", "The defect's own relaxation in HSE06 gained 0.03 eV at +2, 0.03 eV at +1 and 0.02 eV at 0.", "At a charge of +1 the defect can capture a hole from the valence-band top, which frees 2.56 eV. The atoms then move, by 3.8 amu^½ Å in mass-weighted distance, and give 1.83 eV to phonons, so the emission peaks at 0.73 eV. Of that relaxation, 0.37 eV is the correction for the cell's size, mostly for the ions' polarisation beyond it. The motion and its forces are only those within the cell. By the forces that set off that motion, the phonons' mean energy is 60 meV, and so the Huang–Rhys factor is 31. That makes the band 0.78 eV wide at half its height in the cold, and 0.86 eV at 300 K. The two states' parabolas cross 0.07 eV up, which is the classical barrier to capture without light. Any error in HSE06's gap passes into these energies. Stiff modes rule the phonons' mean energy, so the Huang–Rhys factor is a lower bound. By these energies so much of what the capture frees goes to phonons that it would hardly give light, so its peak and width are only for information. This hybrid's light, as it's calculated here, wasn't checked against measurement.", "In such a compound of Pb and Ti, HSE06's gap may be too wide as well as too narrow, and the levels' depths err with it."], "on DD-RSH-CAM": ["Our DFT code then relaxed the perfect cell and three of the defect's structures in DD-RSH-CAM, on the same lattice. The perfect cell's atoms moved by up to 0.05 Å, which gained 0.43 eV, and the defect's structures were given the same moves beforehand. The valence-band top and the gap of 3.86 eV are DD-RSH-CAM's by our DFT code for the crystal's own cell, whose atoms were relaxed likewise, but on a k-mesh and with its symmetry kept. That widened the gap by 0.10 eV. DD-RSH-CAM's share of exact exchange falls from 100% at short range to 17% at long range, which is the inverse of the crystal's electronic permittivity, and is half way between at 0.3 Å. Where a band edge is made of d levels whose shell isn't full, DD-RSH-CAM's gap can be far too wide: by 1 to 3 eV in the monoxides from MnO to NiO (Liu et al., 2020, J. Phys.: Condens. Matter 32, 015502). In our tests it is 0.7 eV too wide in TiO₂, whose shell is empty, and in LiCoO₂, whose cobalt has no moment, it is 6.5 eV where HSE06 gives 4.2.", "At each structure's end our DFT code searched for a lower electronic state, with the net spin free. The atoms were held in that search, so it can miss a state that is lower only once they have moved. For the states that count it found none more than 0.03 eV lower.", "With r²SCAN, VASP also relaxed the states that are stable or nearly so in a larger supercell, of 115 atoms whose images lie 12.2 Å apart, and corrected them likewise. That changed their energies by −0.09 eV at +2, −0.07 eV at +1 and −0.02 eV at 0. DD-RSH-CAM wasn't run in that cell, and its energies at those charges are given the same changes. Any other charge takes the change of the nearest one that was repeated.", "As the Fermi level rises through the gap, the defect's charge goes from +2 to +1, then 0. (+2/+1) lies 2.91 eV above the valence-band top and 0.95 eV below the conduction-band bottom. (+1/0) lies 3.24 eV above the valence-band top and 0.62 eV below the conduction-band bottom. No negative state was found to be stable in the gap.", "Counting from the valence-band top, the study from r²SCAN's energies, in HSE06's gap of 3.1 eV, has (+2/+1) at 2.25 eV; (+1/0) at 2.74 eV. That puts (+2/+1) 0.81 eV and (+1/0) 0.32 eV below HSE06's conduction-band bottom.", "At a charge of 0, it has 4 O at 1.92 Å, where Pb had 8 O at 2.44 to 2.84 Å (of which 4 O are now 3.19 to 3.22 Å away), and lies 0.7 Å off the site. At a charge of +1, with one unpaired electron and 59% of the atoms' spin on one Si, it has 4 O at 1.76 Å, where Pb had 8 O at 2.44 to 2.84 Å (of which 4 O are now 3.32 to 3.35 Å away), and lies 1.0 Å off the site. At a charge of +2, it has 4 O at 1.67 Å, where Pb had 8 O at 2.44 to 2.84 Å (of which 4 O are now 3.58 Å away), and lies 1.5 Å off the site.", "The defect's own relaxation in DD-RSH-CAM gained 0.06 eV at +2, 0.04 eV at +1 and 0.03 eV at 0.", "At a charge of +1 the defect can capture a hole from the valence-band top, which frees 2.91 eV. The atoms then move, by 3.9 amu^½ Å in mass-weighted distance, and give 1.91 eV to phonons, so the emission peaks at 1.00 eV. Of that relaxation, 0.37 eV is the correction for the cell's size, mostly for the ions' polarisation beyond it. The motion and its forces are only those within the cell. By the forces that set off that motion, the phonons' mean energy is 61 meV, and so the Huang–Rhys factor is 31. That makes the band 0.81 eV wide at half its height in the cold, and 0.88 eV at 300 K. The two states' parabolas cross 0.13 eV up, which is the classical barrier to capture without light. Any error in DD-RSH-CAM's gap passes into these energies. Stiff modes rule the phonons' mean energy, so the Huang–Rhys factor is a lower bound. This hybrid's light, as it's calculated here, wasn't checked against measurement."]}, "run_times": ["HSE06 single point, with a search for lower states, in our DFT code, 2 runs (60 atoms): 89 to 396 s each on 8 vCPUs (AMD EPYC).", "HSE06 relaxation, with a search for lower states, in our DFT code, 4 runs (60 atoms): 192 to 382 s each on 8 vCPUs (AMD EPYC).", "HSE06 band edges of the host in our DFT code (5 atoms): 8 s on 16 vCPUs (AMD EPYC).", "HSE06 relaxation of the host's own cell in our DFT code (5 atoms): 46 s on 8 vCPUs (Intel Xeon).", "HSE06 band edges of the host in our DFT code (5 atoms): 23 s on 8 vCPUs (Intel Xeon).", "DD-RSH-CAM single point, with a search for lower states, in our DFT code, 2 runs (60 atoms): 293 to 433 s each on 8 vCPUs (AMD EPYC, Intel Xeon).", "DD-RSH-CAM relaxation, with a search for lower states, in our DFT code, 4 runs (60 atoms): 430 to 919 s each on 8 vCPUs (AMD EPYC, Intel Xeon).", "DD-RSH-CAM band edges of the host in our DFT code (5 atoms): 13 s on 16 vCPUs (AMD EPYC).", "DD-RSH-CAM relaxation of the host's own cell in our DFT code (5 atoms): 74 s on 8 vCPUs (Intel Xeon).", "DD-RSH-CAM band edges of the host in our DFT code (5 atoms): 29 s on 8 vCPUs (AMD EPYC).", "HSE06 single point of a reference in our DFT code, 2 runs (1 to 2 atoms): 11 to 18 s each on 8 vCPUs (AMD EPYC).", "r²SCAN single point, with a search for lower states, in our DFT code, 4 runs (60 atoms): 56 to 77 s each on 8 vCPUs (Intel Xeon).", "r²SCAN single point of a reference in our DFT code, 2 runs (1 to 2 atoms): 3 to 4 s each on 8 vCPUs (AMD EPYC).", "G₀W₀ of the host in our DFT code (5 atoms): 7 s on 16 vCPUs (AMD EPYC).", "G₀W₀ of a doped supercell in our DFT code (60 atoms): 44 s on 16 vCPUs (AMD EPYC)."]}